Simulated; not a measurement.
{"formula": "RhIrIn2", "space_group": "P4/mmm", "property": "optical response and colour of a metal", "method": {"name": "r²SCAN", "program": "our DFT code", "known_error": "In our tests on 21 metals, its reflectance near 633 nm missed the measured one by 4 percentage points in the median, but by 19 to 28 in copper, TiN and AuAl₂, and in an earlier test by 38 in VN."}, "notes": ["The spectrum is that of independent particles, without local fields or spin–orbit coupling. The free electrons' damping isn't calculated, but taken as 0.1 eV. The transitions between bands are smeared by 0.1 eV, and their lifetimes, which would smooth peaks and dips, are left out.", "A reflectance is a flat surface's at normal incidence, and the colour is that of its mirror reflection in daylight. They and ε are means over polarisations. The film is free-standing and has that mean ε, and the sunlight is AM1.5G. The sphere is far smaller than the wavelength, and a value for a range is a mean over photon energy. The dip is the lowest clear local minimum from 390 to 750 nm, and its place is only rough.", "The lowest plasmon is taken as the first energy at which ε₁ rises through zero with an ε₂ under 2, or under 5 if that zero is sharp. The strongest peak of energy loss can lie far higher. Over 8 eV ε₁ often grazes zero, so the plasmon can be many eV wide, and another zero could have counted. Its energy hasn't been tested against measurement."], "values": {"unscreened_plasma_energy_of_free_electrons_eV": 4.98, "least_unscreened_plasma_energy_over_polarisations_eV": 4.7, "polarisation_of_plasmon_and_onset": "none, as they are those of the mean ε", "lowest_plasmon_eV": 12.82, "interband_onset_eV": null, "reflectance_percent": {"450 nm": 41, "550 nm": 47, "633 nm": 50, "650 nm": 51}, "permittivity_at_633_nm": {"ε1": 0.16, "ε2": 16}, "dip_in_reflectance": {"wavelength_nm": 460, "reflectance_percent": 41}, "interband_ε2": {"0.5 eV": 26, "0.75 eV": 28, "1 eV": 25, "1.25 eV": 20, "1.5 eV": 18, "2 eV": 16, "3 eV": 13, "5 eV": 6.1}, "colour_CIELAB": {"L*": 75, "a*": 0, "b*": 6, "C*": 6}, "sunlight_absorbed_by_an_opaque_piece_percent": 46, "daylight_through_a_10_nm_film_percent": 31, "width_of_hyperbolic_range_eV": 0.0, "absorption_of_a_small_sphere_in_water_um2_per_um3": {"400 to 700 nm": 17, "700 to 1350 nm": 6.8}, "mean_interband_ε2_from_800_to_2500_nm": 24}, "structure": {"cell": {"a": 4.588, "c": 3.156}, "sites": [["Rh", "1a", 0, 0, 0], ["Ir", "1c", 0.5, 0.5, 0], ["In", "2e", 0, 0.5, 0.5]], "relaxed_in": "r²SCAN", "starting_structure": "a calculated one from the Alexandria database"}, "ground_state": {"method": "r²SCAN", "program": "our DFT code", "energy_above_hull_meV_per_atom": 52, "magnetic_order": "none"}, "repeats": [{"of": "a metal's optical spectrum", "report": ["Where the record gives no value, any figure that this repeat has for it isn't a value either.", "Optical spectrum by independent particles, in VASP with r²SCAN, on the structure that r²SCAN relaxed in our DFT code, without local fields or spin–orbit coupling. It takes from our DFT code what the highest bands add to ε₁. The free electrons' damping isn't calculated, but taken as 0.1 eV. VASP smears the transitions by 0.14 eV, against 0.1 in our DFT code, so more of the lowest ones' absorption can show at 0.5 eV. VASP's usual k-meshes left some of the spectrum's values unsettled, so they are all from a denser run.", "The free electrons' plasma energy is 4.98 eV (5.1 across c and 4.7 along c). The mean ε₁ first rises through zero at 1.58 eV, but with an ε₂ of 18 that is too damped to count as a plasmon. The lowest zero that is sharp, or has little loss, is the plasmon at 12.78 eV.", "The transitions between bands give a mean ε₂ of 28 at 0.5 eV, 26 at 1 eV, 15 at 2 eV, 13 at 3 eV and 6.2 at 5 eV. Up to 8 eV, it has peaks of 28 at 0.6 eV and 11 at 6.9 eV. It is already over 1 at 0.3 eV, the lowest energy that is looked at, so no onset is given. A clear window, in which it stays under 1 just above the plasmon, is looked for only where the plasmon lies under 5 eV.", "At 633 nm (1.96 eV) the mean ε is 0.35 + 16i, which carries no surface plasmon at this wavelength, so that the quality −ε₁/ε₂ counts as 0, and a flat surface reflects 50%, as a mean over polarisations. By axis, ε is −0.78 + 15i across c and 2.6 + 18i along c.", "It reflects 42% at 450 nm, 47% at 550 nm and 50% at 650 nm. In daylight that is a lightness L* of 75, with a* = 0 (red is positive and green negative) and b* = 5 (yellow is positive and blue negative), for a chroma of 5.", "An opaque piece absorbs 45% of sunlight (AM1.5G), and a free film 10 nm thick, with its ε averaged over directions, would pass 31% of daylight.", "A sphere of it in water, far smaller than the wavelength, has a cross-section for absorption, in μm² for each μm³, of 17 from 400 to 700 nm and 6.8 from 700 to 1350 nm, as means over photon energy. Between 0.5 and 5 eV its most prominent peak is at 3.96 eV, where it is 46 and ε is 0.52 + 6.8i for the polarisation that absorbs most. The sphere's plasmon needs ε₁ near −3.5 and a small ε₂.", "From 800 to 2500 nm the transitions between bands give a mean ε₂ of 24. Within that range their ε₂ is 28 at 0.5 eV, 27 at 0.75 eV, 26 at 1 eV, 20 at 1.25 eV and 18 at 1.5 eV.", "From 1.28 eV to 2.22 eV, ε₁ is negative for one polarisation and positive for another, and that is the widest of several such stretches. But to count as hyperbolic it has to be larger in size than ε₂ in both, and no such range is 0.05 eV wide. Within that stretch it comes nearest at 1.41 eV, where ε is −5.5 + 20i across c and 4.7 + 17i along c.", "These values are from the mean of the spectra on several k-meshes, whose plasma energies are 4.9, 5.0 and 5.0 eV."]}], "notes_on_the_results": {"notes": ["The free electrons' plasma energy is 4.98 eV (5.1 across c and 4.7 along c). The mean ε₁ first rises through zero at 1.59 eV, but with an ε₂ of 18 that is too damped to count as a plasmon. The lowest zero that is sharp, or has little loss, is the plasmon at 12.82 eV.", "Up to 8 eV, the mean ε₂ of the transitions between bands has local peaks of 29 at 0.7 eV and 12 at 6.9 eV. It is already over 1 at 0.3 eV, the lowest energy that is looked at, so no onset is given. A clear window, in which it stays under 1 just above the plasmon, is looked for only where the plasmon lies under 5 eV.", "At 633 nm, by axis, ε is −0.57 + 16i across c and 1.6 + 18i along c.", "Between 0.5 and 5 eV, a small sphere of it in water absorbs with its most prominent peak at 4.00 eV, where its cross-section for each volume is 46 μm² per μm³ and ε is 0.52 + 6.7i for the polarisation that absorbs most. The sphere's plasmon needs ε₁ near −3.5 and a small ε₂.", "From 1.28 eV to 2.48 eV, ε₁ is negative for one polarisation and positive for another, and that is the widest of several such stretches. But to count as hyperbolic it has to be larger in size than ε₂ in both, and no such range is 0.05 eV wide. Within that stretch it comes nearest at 1.43 eV, where ε is −5.3 + 20i across c and 4.8 + 17i along c."]}, "run_times": {"this_property": ["Our DFT code, r²SCAN single point with independent-particle optics (4 atoms, 882 k-points, 441-point k-mesh for the optics, 63 bands, k·p interpolation between the k-points): 32 s on 4 vCPUs (Intel Xeon)."]}}